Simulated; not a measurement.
{"formula": "Pt2AuSi4", "space_group": "R-3m", "property": "electric field gradients and quadrupole couplings", "method": {"name": "r²SCAN", "program": "dft", "known_error": "These runs use's own PAW data, which differ from the ground state's."}, "notes": ["The gradients are for atoms at rest. Vzz is the tensor's principal value of largest size. A coupling is the size of eQVzz/h, for the isotope's tabulated quadrupole moment Q (Stone, IAEA, INDC(NDS)-0833, 2021). A site's number counts its element's sites in the structure's order.", "Spin–orbit coupling is left out, which can move the gradients at and beside Pt and Au. In our tests it moved some heavy elements' by next to nothing, and Bi's in Bi₂Se₃ by over half.", "We haven't compared a gradient at Pt with measurement, so the known error doesn't cover it."], "caution": "Some of these results are doubtful; see the notes after them.", "structure": {"cell": {"a": 3.946, "c": 25.863}, "sites": [["Pt", "6c", 0, 0, 0.1038], ["Au", "3a", 0, 0, 0], ["Si", "6c", 0, 0, 0.1977], ["Si", "6c", 0, 0, 0.3929]], "relaxed_in": "r²SCAN", "starting_structure": "a calculated one from the Alexandria database"}, "values": {"sites": {"Pt": {"Vzz_1e21_V_per_m2": 11.0, "asymmetry": 0.0}, "Au": {"Vzz_1e21_V_per_m2": -23.1, "asymmetry": 0.0, "Vzz_axis": "along c (towards a neighbouring Pt)", "isotope": "197Au", "quadrupole_coupling_size_MHz": 305, "highest_NQR_line_MHz": 152}, "Si1": {"Vzz_1e21_V_per_m2": 0.77, "asymmetry": 0.0}, "Si2": {"Vzz_1e21_V_per_m2": 2.62, "asymmetry": 0.0}}}, "ground_state": {"method": "r²SCAN", "program": "dft", "energy_above_hull_meV_per_atom": 51, "magnetic_order": "none"}, "notes_on_the_results": {"notes": ["By Löwdin's projections in the DFT code, Au's d orbitals hold 9.55 electrons, and dxy + dx²−y² − (dxz + dyz)/2 − dz² is +0.03, with z along the axis of Vzz. These counts move charge from anions to cations, so they compare only between sites with like neighbours, and to about 0.03 electron. A positive imbalance makes Vzz more positive, but uneven p orbitals, which aren't counted, often outweigh it.", "The gradient at Pt is what is left of large parts that cancel.", "The gradient at Au is less sure than the known error says. Those of linear gold(I) were 11 to 38% too small, and those of square-planar gold(III) up to 1.9 mm/s off, most of all where the measured one is near zero.", "At Pt, Si1 and Si2, a coarser mesh of k-points may change the gradient by up to a quarter, or by 0.04 × 10²¹ V/m² where it is small."]}, "run_times": {"this_property": ["r²SCAN single point with electric field gradients (7 atoms, 4,096 k-points): 1.8 min on 4 vCPUs (Intel Xeon).", "r²SCAN single point with electric field gradients on a coarser k-mesh as a check (7 atoms, 2,000 k-points): 40 s on 4 vCPUs (Intel Xeon).", "r²SCAN single point (7 atoms, 800 k-points): 18 s on 4 vCPUs (AMD EPYC).", "Together these used 11 vCPU-minutes."]}}